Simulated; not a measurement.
{"formula": "K5TeO6", "space_group": "C2/m", "property": "relaxed structure and formation energy", "method": {"name": "r²SCAN", "program": "dft", "known_error": "On oxides and halides in our tests, it missed measured formation enthalpies by 0.07 eV per atom and volumes by 1% on average. Its competing phases and elements may have used any of our builds. Put on one zero, their energies agreed within 0.13 meV per atom in nine of ten, but about one magnetic run in fifty ended in another state."}, "notes": ["A learned potential took the relaxation's first steps, and DFT finished it. No distortion of lower symmetry was looked for, except any that an order of spins or orbitals brings, so the crystal may be unstable against one.", "The values with spin–orbit coupling rest on a further run, with no atom moved and the spins started along c. All the others leave it out.", "The hull is built from a list of measured and predicted phases of these elements, in the same method. Most of those were relaxed by a learned potential and then loosely by DFT, which in a few left the potential's cell as it was.", "The states at the Fermi level are averaged over about 0.1 eV.", "A label such as K1 counts that element's sites, in the structure's order.", "The formation energy is relative to bcc K, trigonal Te and O₂ molecules.", "Our list of phases has no other structure of this formula, so none was compared.", "Without a U, r²SCAN can turn an insulating oxide or halide with moments into a metal.", "r²SCAN can give a metal moments that are too large, or that the real one lacks, and can choose the wrong order."], "caution": "Some of these results are doubtful; see the notes after them.", "values": {"formation_energy_eV_per_atom": -1.489, "energy_above_hull_meV_per_atom": 41, "cohesive_energy_eV_per_atom": 3.45, "band_gap_eV": 0.0, "states_at_fermi_level_per_eV_per_atom": 0.74, "unenhanced_sommerfeld_coefficient_mJ_per_K2_per_mol_of_atoms": 1.75, "density_g_per_cm3": 3.33, "volume_Å3_per_atom": 17.43, "magnetic_order": "ferromagnetic", "kind_of_order_is_decided_in_this_method": false, "net_moment_μB_per_formula_unit": 1.0, "formation_energy_with_spin_orbit_eV_per_atom": -1.483, "band_gap_with_spin_orbit_eV": 0.0, "states_at_fermi_level_with_spin_orbit_per_eV_per_atom": 0.74, "dimensions_of_bonding": 3, "is_polar": false, "nearest_neighbours_Å": {"Te–O": 1.94, "K–O": 2.62}, "neighbours": {"K1": "6 O (4 at 2.62 and 2 at 3.32 Å)", "K2": "6 O (2 at 2.66, 2 at 2.67 and 2 at 3.15 Å)", "K3": "6 O (2 at 2.69, 2 at 2.70 and 2 at 2.75 Å)", "Te": "6 O (2 at 1.94 and 4 at 1.95 Å) [TeO₆ octahedron]", "O1": "1 Te at 1.94 Å and 5 K (2 at 2.66, 2 at 2.70 and 1 at 3.32 Å)", "O2": "1 Te at 1.95 Å and 5 K (4 at 2.62 to 2.75 and 1 at 3.15 Å)"}, "shortest_distances_of_other_pairs_Å": {"K–Te": 3.61, "K–K": 3.61}, "lowest_mixture_of_other_formulas": [{"formula": "K4TeO5", "space_group": "I4", "share_of_atoms": 0.833, "formation_energy_eV_per_atom": -1.6, "structure_is_from": "OQMD"}, {"formula": "K2O2", "space_group": "Cmce", "share_of_atoms": 0.167, "formation_energy_eV_per_atom": -1.18, "structure_is_from": "the Materials Project"}], "energy_above_that_mixture_meV_per_atom": 41}, "structure": {"cell": {"a": 6.485, "b": 11.028, "c": 6.272, "beta": 111.16}, "sites": [["K", "2a", 0, 0, 0], ["K", "4g", 0, 0.3279, 0], ["K", "4h", 0, 0.1662, 0.5], ["Te", "2d", 0, 0.5, 0.5], ["O", "4i", 0.3205, 0, 0.6902], ["O", "8j", 0.1887, 0.3749, 0.6951]], "relaxed_in": "r²SCAN", "before_relaxation": {"source": "a calculated one from the Alexandria database", "space_group": "C2/m", "cell": {"a": 6.588, "b": 11.237, "c": 6.405, "beta": 111.25}, "sites": [["K", "2a", 0, 0, 0], ["K", "4g", 0, 0.3347, 0], ["K", "4h", 0, 0.1666, 0.5], ["Te", "2d", 0, 0.5, 0.5], ["O", "4i", 0.3182, 0, 0.6856], ["O", "8j", 0.1879, 0.3754, 0.6958]]}}, "notes_on_the_results": {"notes": ["The relaxed crystal is itself among the listed phases, one from Alexandria.", "The magnetic order is undecided, since the lowest states are too close to rank with confidence.", "Its Fermi level lies about 0.1 eV below a gap of about 2.7 eV, with 1 hole between them for every 12 atoms."]}, "run_times": {"relaxation_and_ground_state": ["The learned potential PET-MAD, first guess at the structure, which DFT may not use (12 atoms): 12 s on 4 vCPUs (AMD EPYC).", "r²SCAN single point, 2 runs (12 atoms): 17 s (48 k-points, spin-polarised) and 22 s (135 k-points, light settings) on 4 vCPUs (Intel Xeon).", "r²SCAN single point, 19 runs (spin-polarised): from 9 s (12 atoms, 180 k-points, light settings) to 73 s (24 atoms, 256 k-points) on 16 vCPUs (Intel Xeon), summing to 7.6 min.", "r²SCAN relaxation (12 atoms, 192 k-points, spin-polarised, 7 steps): 41 s on 16 vCPUs (Intel Xeon).", "r²SCAN single point with band energies, 2 runs (12 atoms, 8×8×8 k-mesh, spin-polarised): 38 s (bands at 306 k-points) and 39 s (bands at 39 k-points) on 16 vCPUs (Intel Xeon).", "r²SCAN single point with density of states (12 atoms, 100 k-points, 800-point k-mesh for the density of states, spin-polarised): 18 s on 16 vCPUs (Intel Xeon).", "r²SCAN+SOC single point with density of states (12 atoms, 100 k-points, 800-point k-mesh for the density of states): 72 s on 16 vCPUs (Intel Xeon).", "Together these used 3.0 vCPU-hours."]}}